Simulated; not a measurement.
{"material": "amorphous Si₅₃Ge₃₂Ca₁₅ oxide", "family": "silicate glasses and oxynitrides", "design": {"base": "Si", "second": "Ge", "second_percent": 32, "third": "Ca", "third_percent": 15, "fourth": null, "fourth_percent": 0, "nitrogen": 0}, "nominal_atomic_percent": {"Ca": 5.26, "Ge": 11.23, "O": 64.91, "Si": 18.6}, "method": "One cell of this glass, which learned potentials quenched from the melt and DFT then relaxed. One cell's values scatter about the glass's. Springs kept the hot anions from pairing. So fast a quench leaves more disorder than a real glass has, and the composition may really crystallise or unmix. VASP then calculated the cells in r²SCAN+rVV10 at one k-point, without spin. A cell counts as relaxed if no force is over 0.15 eV/Å. A learned potential proposes how the ions follow a strain or a field, and directions in which it slides are pinned. That can leave one cell's modulus a fifth too high. The moduli are Voigt's averages, an upper bound. Neighbours are counted within 1.32 times the cation's usual distance to its three nearest anions, and their means are over the cations. The mean bond length averages each kind of bond's median. The formation energy is from the elements' crystals and molecules, whose runs had their own cutoff and k-meshes, with no correction. The electrons' responses are plain r²SCAN's. The spectrum is of independent electrons on a finer mesh, with the empty bands raised by HSE06's shift. Tauc's line is fitted where α is 30,000 to 200,000 per cm, and no gap is given where it ends well below the cells' lowest transitions. The index is at 633 nm, from ε∞ in a finite field, with that spectrum's dispersion.", "check_against_measurements": {"summary": "Against measurements on dense films and bulk glasses of oxides and oxynitrides, this method's mean error, and its root-mean-square error in a change, were: density 1% low and 5% (45 cases); Young's modulus 18% low and 21% (29 cases); index 1% high and 3% (34 cases); dielectric constant κ 3% low and 37% (76 cases); Tauc gap 13% low and 23% (31 cases, and 1 with no value). Over amorphous materials of all sorts, they were 1% high and 2% for 50 bond lengths, and 1% high and 13% for 53 coordination numbers. No formation energy or thermal conductivity was compared.", "properties": {"density": {"bar": "met", "least_change_taken_as_resolved": "12%"}, "Young's modulus": {"bar": "missed, with an error in a change of 21% (23% among films), against a bar of 11% and 64% for predicting no change", "least_change_taken_as_resolved": "26%"}, "refractive index": {"bar": "missed, with an error in a change of 4.1% among films, against a bar of 3.5% and 19% for predicting no change", "least_change_taken_as_resolved": "7%"}, "dielectric constant κ": {"bar": "missed, with an error in a change of 37% (45% among films), against a bar of 15% and 90% for predicting no change", "least_change_taken_as_resolved": "57%"}, "Tauc gap": {"bar": "missed, with an error in a change of 23%, against a bar of 9% and 39% for predicting no change", "least_change_taken_as_resolved": "26%"}, "mean bond length": {"bar": "missed, with an error in a change of 2.7% among films, against a bar of 2% and 22% for predicting no change", "least_change_taken_as_resolved": "4%"}, "mean coordination number": {"bar": "missed, with an error in a change of 13% (15% among films), against a bar of 10% and 69% for predicting no change", "least_change_taken_as_resolved": "17%"}}}, "atoms_in_the_cell": {"Ca": 5, "Ge": 11, "O": 63, "Si": 18}, "density_g_per_cm3": 2.92, "youngs_modulus_gpa": 67.124, "mean_coordination": 4.471, "mean_bond_length_angstrom": 1.852, "formation_energy_ev_per_atom": -2.607, "static_dielectric_constant": 5.746, "refractive_index": 1.571, "tauc_gap_ev": 5.367, "bulk_modulus_gpa": 38.238, "shear_modulus_gpa": 27.796, "electronic_dielectric_constant": 2.431, "hse06_gap_between_levels_at_gamma_ev": 4.576, "failures": [], "structure_from_the_learned_potential": {"cubic_cell_side_angstrom": 11.31, "positions_angstrom": {"Ca": [[7.807, 2.138, 10.888], [4.926, 5.756, 2.471], [7.482, 5.753, 10.847], [2.262, 3.927, 1.815], [4.026, 6.791, 10.735]], "Ge": [[8.274, 5.898, 3.307], [0.088, 4.4, 4.908], [4.201, 9.412, 3.779], [10.905, 6.092, 10.098], [0.863, 0.646, 2.537], [6.448, 8.171, 1.916], [8.492, 7.943, 7.635], [8.278, 3.457, 4.949], [0.179, 1.499, 11.11], [10.223, 4.32, 1.222], [1.208, 6.721, 1.392]], "O": [[0.287, 6.106, 5.242], [9.942, 1.193, 10.22], [1.486, 3.643, 4.153], [8.424, 1.963, 3.999], [4.798, 8.474, 2.438], [5.843, 6.376, 9.367], [6.303, 5.245, 7.009], [2.388, 1.487, 2.226], [6.686, 3.798, 0.68], [8.844, 9.179, 8.812], [6.882, 6.97, 3.145], [9.91, 7.49, 10.361], [0.73, 8.205, 2.165], [9.916, 4.081, 4.059], [8.37, 6.278, 8.324], [4.241, 11.061, 3.207], [4.872, 2.111, 1.981], [8.902, 5.527, 1.712], [0.181, 3.675, 6.472], [8.814, 4.592, 6.305], [7.527, 9.487, 1.976], [3.925, 5.13, 8.33], [3.711, 8.731, 9.876], [7.716, 3.646, 8.537], [2.847, 6.342, 1.592], [4.768, 9.794, 7.604], [0.225, 0.229, 0.991], [0.026, 9.716, 9.705], [0.054, 8.593, 4.676], [9.903, 4.826, 10.832], [6.091, 7.1, 0.616], [9.345, 2.782, 1.534], [7.051, 8.46, 6.839], [4.024, 2.43, 8.313], [6.366, 1.393, 8.503], [2.235, 10.307, 8.305], [4.133, 4.299, 0.651], [7.319, 4.591, 3.989], [1.074, 6.536, 10.928], [5.229, 2.187, 10.666], [4.709, 7.266, 7.005], [1.802, 3.733, 8.546], [7.157, 2.594, 6.131], [9.329, 6.958, 4.177], [9.037, 0.239, 2.12], [9.294, 9.784, 0.095], [9.888, 7.784, 6.614], [4.271, 0.056, 9.538], [7.258, 0.195, 0.169], [5.246, 9.15, 5.124], [3.621, 1.979, 4.423], [0.278, 5.264, 1.962], [1.353, 0.823, 9.996], [11.198, 0.35, 7.963], [1.178, 10.555, 3.449], [3.794, 4.463, 3.675], [10.966, 1.612, 3.324], [11.229, 5.549, 8.48], [0.426, 3.083, 0.504], [3.14, 3.806, 6.25], [2.666, 8.621, 4.074], [8.791, 1.332, 7.799], [10.658, 2.961, 8.712]], "Si": [[3.875, 1.297, 2.969], [10.513, 7.323, 5.194], [3.758, 9.95, 8.892], [1.157, 8.954, 3.571], [3.252, 3.748, 7.848], [5.434, 8.677, 6.664], [5.219, 3.128, 0.693], [9.417, 1.658, 2.776], [3.074, 3.501, 4.685], [0.923, 10.892, 8.993], [5.223, 6.044, 7.945], [10.174, 1.429, 8.585], [4.913, 1.475, 9.259], [9.876, 9.112, 10.083], [0.317, 4.031, 8.018], [8.229, 10.627, 1.024], [7.447, 2.227, 7.654], [7.81, 4.96, 7.51]]}}, "structure_relaxed_by_dft": {"cubic_cell_side_angstrom": 11.263, "positions_angstrom": {"Ca": [[7.801, 2.188, 10.785], [4.907, 5.789, 2.528], [7.468, 5.75, 10.791], [2.276, 3.942, 1.791], [4.012, 6.719, 10.733]], "Ge": [[8.269, 5.875, 3.298], [0.088, 4.385, 4.847], [4.183, 9.377, 3.766], [10.87, 6.067, 10.037], [0.87, 0.665, 2.525], [6.434, 8.154, 1.896], [8.457, 7.883, 7.625], [8.206, 3.441, 4.929], [0.186, 1.494, 11.056], [10.185, 4.304, 1.21], [1.194, 6.715, 1.415]], "O": [[0.319, 6.087, 5.194], [9.907, 1.175, 10.156], [1.49, 3.621, 4.099], [8.384, 1.949, 3.991], [4.778, 8.407, 2.451], [5.807, 6.362, 9.322], [6.281, 5.217, 6.973], [2.396, 1.502, 2.188], [6.702, 3.804, 0.647], [8.797, 9.152, 8.772], [6.883, 6.97, 3.133], [9.885, 7.473, 10.313], [0.71, 8.204, 2.184], [9.844, 4.103, 4.015], [8.338, 6.216, 8.335], [4.244, 11.005, 3.137], [4.883, 2.129, 1.964], [8.872, 5.52, 1.686], [0.177, 3.639, 6.407], [8.782, 4.535, 6.3], [7.445, 9.518, 1.964], [3.924, 5.039, 8.302], [3.635, 8.649, 9.872], [7.648, 3.585, 8.511], [2.833, 6.334, 1.636], [4.785, 9.715, 7.643], [0.242, 0.214, 0.979], [0.029, 9.708, 9.654], [0.062, 8.596, 4.71], [9.855, 4.803, 10.763], [6.07, 7.081, 0.601], [9.292, 2.77, 1.509], [7.016, 8.362, 6.803], [3.951, 2.33, 8.283], [6.31, 1.335, 8.464], [2.255, 10.271, 8.258], [4.149, 4.337, 0.652], [7.26, 4.594, 3.98], [1.078, 6.492, 10.9], [5.198, 2.22, 10.607], [4.65, 7.206, 6.954], [1.763, 3.689, 8.516], [7.067, 2.575, 6.095], [9.309, 6.963, 4.158], [9.015, 0.241, 2.11], [9.24, 9.752, 0.095], [9.864, 7.702, 6.628], [4.266, 0.004, 9.591], [7.236, 0.261, 0.145], [5.213, 9.152, 5.133], [3.616, 1.94, 4.4], [0.276, 5.25, 1.979], [1.377, 0.847, 9.937], [11.178, 0.375, 7.897], [1.209, 10.545, 3.459], [3.814, 4.422, 3.668], [10.925, 1.637, 3.309], [11.188, 5.541, 8.409], [0.42, 3.084, 0.506], [3.106, 3.746, 6.229], [2.657, 8.582, 4.085], [8.736, 1.298, 7.735], [10.555, 2.969, 8.646]], "Si": [[3.882, 1.295, 2.93], [10.489, 7.301, 5.191], [3.743, 9.874, 8.901], [1.151, 8.945, 3.589], [3.217, 3.673, 7.825], [5.404, 8.617, 6.652], [5.228, 3.154, 0.683], [9.375, 1.664, 2.758], [3.066, 3.461, 4.661], [0.941, 10.869, 8.935], [5.184, 5.998, 7.906], [10.12, 1.423, 8.519], [4.876, 1.426, 9.249], [9.839, 9.094, 10.038], [0.292, 4.014, 7.953], [8.186, 10.623, 1.004], [7.375, 2.171, 7.606], [7.776, 4.91, 7.501]]}}, "run_times": ["melt and quench on the learned potential PET-MAD-S 1.6 (with VASP's single points, to correct its pressure), 6 runs (97 to 100 atoms): 8,166 to 10,441 s each on 4 vCPUs (AMD EPYC).", "r²SCAN+rVV10 relaxation in VASP, 6 runs (97 to 100 atoms): 535 to 1,759 s each on 16 vCPUs (AMD EPYC, Intel Xeon).", "r²SCAN response to a field in VASP, 4 runs (97 to 100 atoms): 1,802 to 2,793 s each on 16 vCPUs (AMD EPYC).", "r²SCAN response to a field in VASP (again, by damped steps, as the Born charges had missed their sum rule), 2 runs (99 to 100 atoms): 3,306 to 3,796 s each on 16 vCPUs (AMD EPYC).", "r²SCAN+rVV10 force constants in VASP, 4 runs (97 to 100 atoms): 940 to 1,570 s each on 16 vCPUs (AMD EPYC).", "r²SCAN+rVV10 elastic constants in VASP, 6 runs (97 to 100 atoms): 1,872 to 2,689 s each on 16 vCPUs (AMD EPYC, Intel Xeon).", "HSE06 levels in VASP, 4 runs (97 to 100 atoms): 235 to 326 s each on 16 vCPUs (AMD EPYC, Intel Xeon).", "r²SCAN optical spectrum in VASP, 4 runs (97 to 100 atoms): 864 to 1,017 s each on 16 vCPUs (AMD EPYC)."]}